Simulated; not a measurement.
{"title": "Co-reactant's ligand exchange, on amorphous SiO₂ with 4.1 OH per nm²: first GaMe₃ binds at O–H and loses Me as CH₄; then the grafted group loses Me as CH₄ to another O–H; and in this step H₂O replaces the grafted group's Me with OH, releasing CH₄", "sort": "co-reactant's ligand exchange", "process": "Steps of this sort occur in a co-reactant's half-cycle of atomic layer deposition. These molecules and this surface are one of many combinations that were calculated for comparison, and need not be a working process.", "equation": "(O)₂GaMe* + H₂O → (O)₂Ga(OH)* + CH₄", "notation": "A star marks what is bound to the surface. The atoms before a grafted atom count the surface's hydrogens that its ligands have taken, and it may be bonded to more. Me is methyl.", "surface": "amorphous SiO₂ with 4.1 OH per nm², carrying the product of O–H* + GaMe₃ → O–GaMe₂* + CH₄, and then of O–H* + O–GaMe₂* → (O)₂GaMe* + CH₄. Its Ga atom is bonded to two O of the face's own", "molecules": ["GaMe₃, trimethylgallium (TMGa)", "H₂O, water", "CH₄, methane"], "series": [{"series": "on several surfaces: first GaMe₃ binds at X–H and loses Me as CH₄; then the grafted group loses Me as CH₄ to another X–H; and in this step H₂O replaces the grafted group's Me with OH, releasing CH₄", "what_changes": "the surface", "here": "amorphous SiO₂ with 4.1 OH per nm²"}, {"series": "on amorphous SiO₂ with 4.1 OH per nm²: first MMe₃ binds at O–H and loses Me as CH₄; then the grafted group loses Me as CH₄ to another O–H; and in this step H₂O replaces the grafted group's Me with OH, releasing CH₄", "what_changes": "the central atom M", "here": "Ga"}], "method": {"slab": "The slab was cut from a glass that the learned potential PET-MAD-S 1.6 quenched from the melt, and that r²SCAN+rVV10 relaxed to zero stress. Its lower part is held, and the cut bonds there are capped with H or OH. That potential chose which silanols to condense, and annealed the top, and r²SCAN+rVV10 then chose among several forms. This is one patch of 1.5 nm² of one glass, whose sites differ from each other and from other patches'. It has strained small rings, and hollows about 5 Å deep. The first exchange was kept to silanols with another Si's within 3.2 Å, so that a second is in reach. For this record DFT relaxed all but the 34 held atoms of the slab's 104 (GaSi₂₉CH₁₃O₆₀), in a periodic cell of 12.05 by 12.04 Å at 91° (1.45 nm²) that is 25 Å high. Any DFT that went into making the slab beforehand, as for its lattice constants, was done in our DFT code, another plane-wave PAW code.", "dft": "Plane-wave PAW DFT in VASP 6.6.1, with a cutoff of 500 eV, the Γ point alone, Gaussian smearing of 0.01 eV and a dipole correction. Each gas is one molecule in a box, at the same cutoff. The PAW datasets are VASP's C_GW_new, Ga_d, H_GW, O_GW_new and Si, whose projectors are applied in real space on slabs. Structures were converged on r²SCAN+rVV10's own forces, to 0.03 eV/Å unless a doubt says otherwise, by our optimiser, in which a learned potential only chooses the next point. Each energy is then a single point from a fresh start, with its total moment held at a whole number. Where a closed shell on a slab had orbitals that polarise easily, or a narrow gap, a start with opposed moments was tried too, and a triplet if that won, if the gap was narrow or, in r²SCAN+rVV10, if one atom had filled and empty levels close together. A molecule with a small gap was tried at other total moments. Other methods began from r²SCAN+rVV10's moments, and on a slab kept an open shell's total. The lowest state is given, and that search can miss a lower one. The values in HSE06-D3(BJ), rev-vdW-DF2 and RPBE are such single points on r²SCAN+rVV10's structures, and not those methods' own minima or saddles. RPBE has no dispersion term, so can put a state that dispersion binds, as it does a large adsorbed molecule, far too high. The values on a finer k-mesh are single points on the same structures. Short launches in RPBE start each run, seed its spins, and print the charges of r²SCAN+rVV10's orbitals, which they then hold still. Their energies and forces, of which VASP can warn, aren't used.", "search": "Paths were searched with the potential PET-MAD (PET-MAD-S 1.6, learned from r²SCAN without spin), with D3(BJ) added. From 2 choices of reacting atoms it relaxed 224 poses with the bonds half made, tried to climb from 32 of them to saddles, and drove the bonds from 20 other starts, and found 50 paths, repeats included. The choices were of these sorts: at the grafted Ga, with the molecule's hydrogen going straight to the Me; at the grafted Ga, with the molecule's proton passed on by an OH bonded to one Si. A second learned potential made 159 further searches for saddles and relaxed 200 poses of the adsorbed gas. 5 of the lowest paths were then tried in DFT. The record gives one that runs downhill from the gas if there is one, and otherwise the lowest, preferring those without side reactions. Each saddle has a negative curvature in DFT, and was followed down on both sides. A lower path, or another reaction altogether, may exist. Any barrier between the gas and the path's start wasn't searched for in DFT.", "clusters": "A value “on a cluster” is the slab's in HSE06-D3(BJ), plus the named method's less HSE06-D3(BJ)'s on CH13GaO4Si2, which is cut from each structure around the reacting atoms, with H on its 8 cut bonds. A gas is its own cluster. Those runs are PySCF's, all-electron and scalar-relativistic (X2C), with density fitting and no counterpoise correction. The functionals are in x2c-TZVPPall with added diffuse functions, and the VV10 and rVV10 terms are evaluated on densities that were converged without them. CCSD(T) is on restricted Hartree–Fock orbitals in x2c-TZVPPall, with a frozen core, and without the empty natural orbitals that MP2 and HSE06 hardly fill. MP2 adds those orbitals and the step to x2c-QZVPPall with diffuse functions, without extrapolating. Whatever the cluster leaves out, such as most of a molecule's binding by dispersion, stays the hybrid's. As a test of the cut, the change from r²SCAN+rVV10 to HSE06-D3(BJ) in the barrier differs by 0.01 eV between cluster and slab, or 1% of that value. In six other cases, ωB97M-V's values on a cluster lay a mean 0.07 eV (6%) from its values on the whole slab in our DFT code, mostly binding more, and 0.19 eV (25%) for one adsorption.", "zero_point_terms": "They are harmonic, from the vibrations of 10 atoms at and around the reacting bonds, with all the others held. Each is for r²SCAN+rVV10's own states, and needn't suit a method whose value is between others. DFT's are from central differences of 0.03 Å, which soften the turning of an X–H, so that a free H₂'s or HF's reads up to about 200i cm⁻¹. "}, "known_errors": ["This sort of step missed our check against measurements. Against 4 measured apparent activation energies, of silanes with silica's OH and of water with Al–CH₃, with zero-point terms added, r²SCAN+rVV10 was off by 0.27 eV on average (31% of their mean size), and too low in 2. On the same structures the error was 0.26 eV (30%) in HSE06-D3(BJ), 0.28 eV (33%) in rev-vdW-DF2, 0.48 eV (56%) in RPBE. Of 5 differences over 0.3 eV between those cases, r²SCAN+rVV10 had the right sign in 3, and was off by 0.45 eV (55%) on average. One reference was measured in supercritical CO₂, and one is our slope through two measured rates. No barrier of a metal precursor, or on a nitride, was checked. As a rough test of energies, one molecule's ligand exchanges in r²SCAN+rVV10 released this share of a whole cycle's measured heat, which includes the film's condensation: 72% for Al₂O₃. These checks, and any counts of repeated searches, are from calculations in our DFT code, another code. On our DFT code's structures for 81 cases, VASP's barriers and energies differed from that code's by a mean 0.016 eV in r²SCAN+rVV10 (1.4% of their mean size), by 0.009 eV or less in HSE06-D3(BJ) and RPBE (under 1%), and by 0.031 eV in rev-vdW-DF2 (3%). In the 38 quickest of 64 cases that were repeated whole, r²SCAN+rVV10's values differed by a median 0.013 eV (1%). But three of those searches ended with another path or site, and had values up to fourfold, or 1.5 eV, apart.", "In 97 random steps of this kind, searched with one potential, a second search with twice the tries found a path more than 0.1 eV lower, or one with no barrier, in 16, where barriers averaged 0.9 eV. Three slower ones hadn't ended, and neither search can find a mechanism that wasn't among its routes.", "In our DFT code, a finer k-mesh moved barriers and reaction energies by under 0.01 eV on average (under 1%), and by 0.17 eV at most.", "Energies are electronic ones, extrapolated to no smearing, with no zero-point, thermal or entropy terms and no spin–orbit coupling. They hold for this slab and coverage, and the slab's size wasn't varied for this case."], "reacting_bonds": {"site_and_mechanism": "at the grafted Ga, with the molecule's hydrogen going straight to the Me", "bonds_to_form": ["H106–C101", "Ga100–O105"], "bonds_to_break": ["O105–H106", "Ga100–C101"]}, "outcome": "One saddle was found on the path.", "values": [{"quantity": "barrier", "definition": "The energy of the saddle less that of the adsorbed complex. The path itself starts 0.21 eV above the latter, and no barrier between those two was calculated.", "eV": {"r²SCAN+rVV10": 1.68, "CCSD(T) on a cluster": 1.9, "HSE06-D3(BJ)": 1.76, "rev-vdW-DF2": 1.67, "RPBE": 1.7, "ωB97M-V on a cluster": 1.9, "r²SCAN+rVV10 on a finer k-mesh": 1.68}, "agreement": "The slab's 3 methods with dispersion span 0.09 eV, or 5% of r²SCAN+rVV10's value.", "zero_point_term_to_add_eV": {"r²SCAN+rVV10": -0.16}}, {"quantity": "saddle's energy from the gas", "definition": "The energy of the saddle less that of the reactants apart. It's negative where the saddle lies below the gas's level.", "eV": {"r²SCAN+rVV10": 0.59, "CCSD(T) on a cluster": 0.87, "HSE06-D3(BJ)": 0.76, "rev-vdW-DF2": 0.68, "RPBE": 0.98, "ωB97M-V on a cluster": 0.88, "r²SCAN+rVV10 on a finer k-mesh": 0.59}, "agreement": "The slab's 3 methods with dispersion agree on the sign, and span 0.17 eV, or 29% of r²SCAN+rVV10's value. RPBE, without dispersion, has the same sign as r²SCAN+rVV10.", "zero_point_term_to_add_eV": {"r²SCAN+rVV10": -0.04}}, {"quantity": "reverse barrier", "definition": "The energy of the saddle less that of the path's end.", "eV": {"r²SCAN+rVV10": 1.38, "CCSD(T) on a cluster": 1.62, "HSE06-D3(BJ)": 1.39, "rev-vdW-DF2": 1.35, "RPBE": 1.31, "ωB97M-V on a cluster": 1.55, "r²SCAN+rVV10 on a finer k-mesh": 1.39}, "agreement": "The slab's 3 methods with dispersion span 0.04 eV, or 3% of r²SCAN+rVV10's value.", "zero_point_term_to_add_eV": {"r²SCAN+rVV10": -0.09}}, {"quantity": "adsorption energy", "definition": "The energy of the adsorbed complex less that of the reactants apart. It's negative where the gas binds, before it reacts. Only places near the reacting sites were searched.", "eV": {"r²SCAN+rVV10": -1.09, "CCSD(T) on a cluster": -1.03, "HSE06-D3(BJ)": -1.0, "rev-vdW-DF2": -0.99, "RPBE": -0.72, "ωB97M-V on a cluster": -1.02, "r²SCAN+rVV10 on a finer k-mesh": -1.09}, "agreement": "The slab's 3 methods with dispersion agree on the sign, and span 0.10 eV, or 9% of r²SCAN+rVV10's value. RPBE, without dispersion, has the same sign as r²SCAN+rVV10.", "zero_point_term_to_add_eV": {"r²SCAN+rVV10": 0.12}}, {"quantity": "reaction energy", "definition": "The energy of the products apart less that of the reactants apart. It's negative where the step releases energy. The surface after was relaxed from this path's end, and may not be in its lowest form.", "eV": {"r²SCAN+rVV10": -0.65, "CCSD(T) on a cluster": -0.6, "HSE06-D3(BJ)": -0.47, "rev-vdW-DF2": -0.54, "RPBE": -0.35, "ωB97M-V on a cluster": -0.5, "r²SCAN+rVV10 on a finer k-mesh": -0.65}, "agreement": "The slab's 3 methods with dispersion agree on the sign, and span 0.18 eV, or 28% of r²SCAN+rVV10's value. RPBE, without dispersion, has the same sign as r²SCAN+rVV10.", "zero_point_term_to_add_eV": {"r²SCAN+rVV10": 0.03}}, {"quantity": "reaction energy before anything leaves", "definition": "The energy of the path's end less that of the reactants apart.", "eV": {"r²SCAN+rVV10": -0.8, "CCSD(T) on a cluster": -0.76, "HSE06-D3(BJ)": -0.63, "rev-vdW-DF2": -0.67, "RPBE": -0.33, "ωB97M-V on a cluster": -0.67, "r²SCAN+rVV10 on a finer k-mesh": -0.8}, "agreement": "The slab's 3 methods with dispersion agree on the sign, and span 0.17 eV, or 21% of r²SCAN+rVV10's value. RPBE, without dispersion, has the same sign as r²SCAN+rVV10.", "zero_point_term_to_add_eV": {"r²SCAN+rVV10": 0.06}}, {"quantity": "desorption energy of what leaves", "definition": "The energy of the products apart less that of the path's end. It includes the surface's relaxation afterwards, and no barrier to it was searched for.", "eV": {"r²SCAN+rVV10": 0.14, "CCSD(T) on a cluster": 0.15, "HSE06-D3(BJ)": 0.16, "rev-vdW-DF2": 0.13, "RPBE": -0.02, "ωB97M-V on a cluster": 0.17, "r²SCAN+rVV10 on a finer k-mesh": 0.14}, "agreement": "The slab's 3 methods with dispersion agree on the sign, and span 0.03 eV, or 21% of r²SCAN+rVV10's value.", "zero_point_term_to_add_eV": {"r²SCAN+rVV10": -0.02}}], "rate_constants": {"about": "log₁₀ of rates in s⁻¹ over one saddle at one site, by harmonic transition-state theory. Each takes its method's energies, and r²SCAN+rVV10's quantum vibrations of the atoms that the zero-point terms cover, with those under 50 cm⁻¹ raised to that. The spread is that of the methods with dispersion. It isn't the whole error, since tunnelling, other paths, anharmonic motion and the other atoms' entropy are left out. None is given where a barrier is too low for the theory, or from a molecule that the method binds by under 3kT. They haven't been checked against measurements, and aren't rates of growth or etching.", "tables": [{"of": "From the gas over the saddle. It's for a free site and an ideal gas at 1 Torr, and holds while adsorbed molecules mostly desorb again. None is given where they would mostly fill the site.", "rates": [{"celsius": 200, "log10_per_second": {"r²SCAN+rVV10": null, "CCSD(T) on a cluster": -6.3, "HSE06-D3(BJ)": -5.2, "rev-vdW-DF2": -4.4, "RPBE": -7.5, "ωB97M-V on a cluster": -6.5}}, {"celsius": 300, "log10_per_second": {"r²SCAN+rVV10": -2.4, "CCSD(T) on a cluster": -4.8, "HSE06-D3(BJ)": -3.9, "rev-vdW-DF2": -3.2, "RPBE": -5.8, "ωB97M-V on a cluster": -4.9}, "spread_in_decades": 2.5}, {"celsius": 400, "log10_per_second": {"r²SCAN+rVV10": -1.6, "CCSD(T) on a cluster": -3.7, "HSE06-D3(BJ)": -2.9, "rev-vdW-DF2": -2.3, "RPBE": -4.6, "ωB97M-V on a cluster": -3.8}, "spread_in_decades": 2.2}]}, {"of": "From the adsorbed complex over the saddle. The molecule can desorb instead, so this doesn't rank gases by how readily they react.", "rates": [{"celsius": 100, "log10_per_second": {"r²SCAN+rVV10": -7.9, "CCSD(T) on a cluster": -10.9, "HSE06-D3(BJ)": -8.9, "rev-vdW-DF2": -7.8, "RPBE": -8.2, "ωB97M-V on a cluster": -10.9}, "spread_in_decades": 3.1}, {"celsius": 200, "log10_per_second": {"r²SCAN+rVV10": -3.5, "CCSD(T) on a cluster": -5.8, "HSE06-D3(BJ)": -4.3, "rev-vdW-DF2": -3.4, "RPBE": -3.8, "ωB97M-V on a cluster": -5.8}, "spread_in_decades": 2.4}, {"celsius": 300, "log10_per_second": {"r²SCAN+rVV10": -0.6, "CCSD(T) on a cluster": -2.6, "HSE06-D3(BJ)": -1.3, "rev-vdW-DF2": -0.5, "RPBE": -0.8, "ωB97M-V on a cluster": -2.6}, "spread_in_decades": 2.1}, {"celsius": 400, "log10_per_second": {"r²SCAN+rVV10": 1.4, "CCSD(T) on a cluster": -0.2, "HSE06-D3(BJ)": 0.8, "rev-vdW-DF2": 1.5, "RPBE": 1.2, "ωB97M-V on a cluster": -0.2}, "spread_in_decades": 1.7}]}, {"of": "Backwards from the path's end over the saddle. The molecule can desorb instead, so this doesn't rank gases by how readily they react.", "rates": [{"celsius": 100, "log10_per_second": {"r²SCAN+rVV10": -6.4, "CCSD(T) on a cluster": -9.6, "HSE06-D3(BJ)": -6.4, "rev-vdW-DF2": -5.9, "RPBE": null, "ωB97M-V on a cluster": -8.6}, "spread_in_decades": 3.7}, {"celsius": 200, "log10_per_second": {"r²SCAN+rVV10": null, "CCSD(T) on a cluster": -5.3, "HSE06-D3(BJ)": -2.8, "rev-vdW-DF2": null, "RPBE": null, "ωB97M-V on a cluster": -4.5}}]}]}, "notes": ["A separate search over sites and conformers found no product of this equation alone that lies more than 0.05 eV below this path's.", "HSE06-D3(BJ)'s exact exchange is on VASP's coarser grid (PRECFOCK = Fast). "], "states": {"about": "All of these are r²SCAN+rVV10's, unless a key names another method. An atom's number is its place in the cell, and a bonded neighbour is any atom within about 1.3 times the sum of the covalent radii, which at a saddle can be a mere contact. Energies count from the surface before the step, with any arriving gas far away. An imaginary wavenumber is from DFT's curvature along a direction that the optimiser's model gave, so its size is roughly a lower limit. Stiff vibrations are the harmonic ones above 1300 cm⁻¹, of the atoms around the reacting bonds alone. A slab's gap and edges are those of the whole thin slab at its k-points, surface states and underside included, so they aren't the material's own. Where a molecule has no bound empty level, its LUMO is a state of its box. The dipole is the whole cell's, and is positive where its positive end is on top. Bader's charges are from VASP's smooth valence density, in basins that critic2 found, and in tests lay up to 0.23 e from those of our DFT code (about 6% of Si's, and 10% of H's). ", "in_order": [{"state": "the surface before the step", "is": "a minimum", "lengths_Å": {"Ga100–C101": 1.92}, "stiff_vibrations_per_cm": [1436, 1439, 3046, 3138, 3155], "bonded_neighbours_Å": {"Ga100": "O90 1.77, O93 1.79, C101 1.92", "C101": "H104 1.09, H102 1.09, H103 1.09, Ga100 1.92"}, "bader_charges_e": {"Ga100": 1.68, "C101": -0.35}, "gap_eV": {"r²SCAN+rVV10": 5.95, "HSE06-D3(BJ)": 6.94}, "band_edges_from_the_vacuum_eV": {"r²SCAN+rVV10": {"highest_filled": -7.7, "lowest_empty": -1.76}, "HSE06-D3(BJ)": {"highest_filled": -8.5, "lowest_empty": -1.56}}, "dipole_e_Å": -0.19}, {"state": "the arriving gas", "is": "a molecule of H₂O", "lengths_Å": {"O105–H106": 0.96}, "stiff_vibrations_per_cm": [1629, 3778, 3882], "bonded_neighbours_Å": {"O105": "H106 0.96, H107 0.96", "H106": "O105 0.96"}, "bader_charges_e": {"O105": -1.25, "H106": 0.62}, "homo_lumo_gap_eV": {"r²SCAN+rVV10": 7.19, "HSE06-D3(BJ)": 7.95}}, {"state": "the adsorbed complex", "is": "a minimum off the path, the lowest that was found with the gas whole, which may lie at another site", "energy_eV": -1.09, "lengths_Å": {"O105–H106": 0.97, "O105–Ga100": 2.07, "H107–O94": 1.76}, "stiff_vibrations_per_cm": [1445, 1448, 1612, 3032, 3122, 3125, 3290, 3715], "bonded_neighbours_Å": {"O94": "H95 0.97, Si72 1.64", "Ga100": "O90 1.81, O93 1.82, O105 2.07, C101 1.93", "O105": "H106 0.97, H107 0.99, Ga100 2.07", "H106": "O105 0.97", "H107": "O105 0.99"}, "bader_charges_e": {"O94": -1.52, "Ga100": 1.73, "O105": -1.32, "H106": 0.66, "H107": 0.72, "sum over the atoms from the gas": 0.05}, "gap_eV": {"r²SCAN+rVV10": 5.68, "HSE06-D3(BJ)": 6.48}, "dipole_e_Å": 0.14}, {"state": "the path's start", "is": "a minimum", "energy_eV": -0.89, "lengths_Å": {"H106–C101": 3.29, "Ga100–O105": 2.11, "O105–H106": 0.96, "Ga100–C101": 1.93}}, {"state": "the saddle", "is": "a saddle", "energy_eV": 0.59, "lengths_Å": {"H106–C101": 1.42, "Ga100–O105": 1.96, "O105–H106": 1.28, "Ga100–C101": 2.12}, "angles_deg": {"O105–H106–C101": 157, "Ga100–C101–H106": 58, "H106–O105–Ga100": 64, "C101–Ga100–O105": 80}, "imaginary_wavenumber_per_cm": 1348, "stiff_vibrations_per_cm": [1438, 1501, 1751, 2991, 3074, 3143, 3735], "bonded_neighbours_Å": {"Ga100": "O90 1.76, O93 1.77, O105 1.96, H106 1.82, C101 2.12", "C101": "H102 1.09, H103 1.09, H104 1.10, Ga100 2.12", "O105": "H107 0.97, Ga100 1.96", "H106": "Ga100 1.82"}, "bader_charges_e": {"Ga100": 1.87, "C101": -0.46, "O105": -1.25, "H106": 0.44}, "gap_eV": {"r²SCAN+rVV10": 5.96, "HSE06-D3(BJ)": 6.86}, "dipole_e_Å": 0.03}, {"state": "the path's end", "is": "a minimum", "energy_eV": -0.8, "lengths_Å": {"H106–C101": 1.09, "Ga100–O105": 1.79, "O105–H106": 2.95, "Ga100–C101": 3.25}, "bonded_neighbours_Å": {"Ga100": "O90 1.76, O93 1.77, O105 1.79", "C101": "H102 1.09, H103 1.09, H104 1.09, H106 1.09", "O105": "H107 0.96, Ga100 1.79", "H106": "C101 1.09"}, "bader_charges_e": {"Ga100": 1.9, "C101": -0.07, "O105": -1.25, "H106": -0.01}, "gap_eV": {"r²SCAN+rVV10": 5.92, "HSE06-D3(BJ)": 7.13}, "dipole_e_Å": -0.44}, {"state": "the surface after the step", "is": "a minimum", "lengths_Å": {"Ga100–O105": 1.8}, "stiff_vibrations_per_cm": [3808], "bonded_neighbours_Å": {"Ga100": "O90 1.77, O93 1.78, O105 1.80, O55 2.27", "O105": "H107 0.96, Ga100 1.80"}, "bader_charges_e": {"Ga100": 1.9, "O105": -1.29}, "gap_eV": {"r²SCAN+rVV10": 5.86, "HSE06-D3(BJ)": 7.06}, "band_edges_from_the_vacuum_eV": {"r²SCAN+rVV10": {"highest_filled": -8.06, "lowest_empty": -2.2}, "HSE06-D3(BJ)": {"highest_filled": -8.99, "lowest_empty": -1.92}}, "dipole_e_Å": -0.51, "other_bonds_since_the_reactants": "O55–Ga100 formed"}, {"state": "the leaving gas", "is": "a molecule of CH₄", "lengths_Å": {"H106–C101": 1.09}, "bonded_neighbours_Å": {"C101": "H106 1.09, H102 1.09, H104 1.09, H103 1.09", "H106": "C101 1.09"}, "bader_charges_e": {"C101": 0.06, "H106": 0.0}, "homo_lumo_gap_eV": {"r²SCAN+rVV10": 9.68, "HSE06-D3(BJ)": 10.15}}]}, "structures": {"about": "Positions in Å of the reacting groups and the atoms that hold them, with the vacuum along +z. The slab is periodic in its plane, so two bonded atoms may be printed a cell apart. The minima and saddles are r²SCAN+rVV10's.", "the path's start": "O90 7.16 10.64 14.89; O93 8.29 8.03 14.82; Ga100 7.75 9.32 15.95; C101 8.60 9.64 17.66; H102 8.10 10.46 18.18; H103 8.58 8.75 18.29; H104 9.64 9.92 17.49; O105 5.78 8.66 16.33; H106 5.50 8.58 17.26; H107 5.19 9.34 15.92", "the saddle": "O90 7.10 10.68 14.94; O93 8.49 8.01 14.79; Ga100 7.28 9.04 15.58; C101 7.39 9.03 17.70; H102 6.88 9.83 18.23; H103 7.51 8.15 18.34; H104 8.42 9.38 17.54; O105 5.69 7.97 15.99; H106 6.32 8.42 17.00; H107 4.83 8.40 15.85", "the path's end": "O90 7.01 10.55 14.83; O93 8.44 7.94 14.75; Ga100 6.89 8.79 14.84; C101 8.02 9.49 17.80; H102 7.46 10.43 17.75; H103 8.50 9.41 18.78; H104 8.78 9.47 17.02; O105 5.60 7.73 15.48; H106 7.33 8.65 17.68; H107 4.79 8.16 15.77"}, "run_times": ["search for the lowest product with the learned potential PET-MAD and D3(BJ), 3 runs (107 to 114 atoms): 472 to 633 s each on 16 vCPUs (AMD EPYC).", "first guesses at the step's saddles with the learned potential PET-MAD and D3(BJ), 3 runs (107 to 114 atoms): 415 to 557 s each on 16 vCPUs (AMD EPYC, Intel Xeon).", "relaxations with a learned potential, and not DFT, 4 runs (102 to 109 atoms): 15 to 76 s each on one shared H100.", "checks of the proposed structures with the learned potential PET-MAD and D3(BJ), 4 runs (107 to 114 atoms): 52 to 362 s each on 8 vCPUs (AMD EPYC).", "search for the step's paths with the learned potential PET-MAD and D3(BJ) (107 atoms): 4,571 s on 16 vCPUs (AMD EPYC).", "searches for saddles and their ends with a learned potential, and not DFT, 3 runs (107 atoms): 13 to 144 s each on one shared H100.", "single points of a molecule or a capped cluster in HSE06-D3(BJ), ωB97M-V, r²SCAN+rVV10, in a triple-zeta basis, in PySCF, 7 runs (3 to 21 atoms): 12 to 353 s each on 8 vCPUs (AMD EPYC, Intel Xeon).", "CCSD(T) of a molecule or a capped cluster in a triple-zeta basis, with MP2 in a quadruple-zeta one, in PySCF, 5 runs (16 to 21 atoms): 365 to 918 s each on 16 vCPUs (AMD EPYC, Intel Xeon).", "CCSD(T) of a molecule or a capped cluster in a triple-zeta basis, with MP2 in a quadruple-zeta one, in PySCF, 2 runs (3 to 5 atoms): 9 to 11 s each on 8 vCPUs (AMD EPYC)."]}